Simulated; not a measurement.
{"formula": "NaS2", "space_group": "I-42d", "property": "effective masses", "method": {"name": "r²SCAN without spin–orbit coupling or phonons, as the bare bands' conductivity masses, averaged over each edge's carriers at 300 K", "program": "The DFT code and BoltzTraP2 26.3.1", "known_error": "We have no test on bands as narrow as its holes', whose masses depend strongly on the functional, and whose real carriers often hop as small polarons, while in our tests the electrons' masses of 12 semiconductors were 8% off HSE06's."}, "notes": ["A carrier's mass is the harmonic mean over directions.", "The distance to the next band is the least at one k-point, among the states within 0.1 eV of the edge.", "Coordinates of k are in the reciprocal axes of the conventional cell.", "The remaining notes are on the crystal's structure and ground state.", "The gap in r²SCAN is typically 20 to 30% too narrow, by our tests."], "structure": {"cell": {"a": 9.622, "c": 11.714}, "sites": [["Na", "8c", 0, 0, 0.1747], ["Na", "8d", 0.2708, 0.25, 0.125], ["S", "16e", 0.0325, 0.2531, 0.2968], ["S", "16e", 0.1171, 0.6468, 0.6483]], "relaxed_in": "r²SCAN", "starting_structure": "a measured one from the Crystallography Open Database"}, "values": {"electron_mass_mₑ": 2.4, "electron_masses_by_direction_mₑ": {"in the ab plane": 2.0, "along c": 3.7}, "electron_density_of_states_mass_mₑ": 5.0, "effective_density_of_conduction_states_at_300_K_per_cm3": 2.8e+20, "conduction_bottom_at": "near k = (0.32, 0.32, 0)", "distance_to_the_next_conduction_band_eV": 0.06, "hole_mass_mₑ": 5.4, "hole_masses_by_direction_mₑ": {"in the ab plane": 21, "along c": 2.2}, "hole_density_of_states_mass_mₑ": 8.6, "effective_density_of_valence_states_at_300_K_per_cm3": 6.3e+20, "valence_top_at": "near k = (0, 0, 0.5)", "distance_to_the_next_valence_band_eV": 0.0}, "ground_state": {"method": "r²SCAN", "program": "dft", "energy_above_hull_meV_per_atom": 0, "magnetic_order": "none"}, "run_times": {"this_property": ["r²SCAN single point with band energies, 6 runs (24 atoms, 16 k-points): from 10 s (bands at 18 k-points) to 67 s (bands at 251 k-points) on 16 vCPUs (AMD EPYC), summing to 4.7 min.", "r²SCAN single point with band energies (24 atoms, 16 k-points, bands at 1 k-point): 14 s on 4 vCPUs (AMD EPYC).", "BoltzTraP2, band interpolation and Boltzmann transport (24 atoms, 9 bands, 427 irreducible k-points): 7 s on 4 vCPUs (AMD EPYC).", "Together these used 76 vCPU-minutes."]}}